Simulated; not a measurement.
{"formula": "Ba7Mn(BO3)6", "space_group": "R-3", "property": "infrared spectrum", "method": {"name": "r²SCAN+U (U = 1.7 eV on Mn), from the harmonic vibrations at Γ and the Born charges, with those charges from Berry phases, and with the electronic permittivity in HSE06", "program": "dft", "known_error": "In our tests of r²SCAN on 200 measured infrared and Raman lines of 41 crystals, half of the frequencies were within 1.6% and nine in ten within 7%, soft ones worst, but no intensity was compared with a measurement; none of those tests was on a magnet."}, "notes": ["In our tests HSE06's electronic permittivity was 5% below the measured one in MnO, and 7 to 25% below PBEsol+U's in four oxides.", "By symmetry, the optical modes are 15Ag + 15Eg, seen in Raman spectra alone; and 16Au + 16Eu, seen in infrared spectra alone.", "Only a few kinds of bond are examined in naming a mode's motion, so it may also stretch others.", "The lines are at their harmonic, transverse frequencies. Stability away from Γ wasn't calculated. Intensities are areas, averaged over directions and for a mole of the formula as it's written. A relative one has the largest as 100, and is null where symmetry forbids the line. Brackets give the direction of the field that is absorbed. Only the main shares of the kinetic energy are given.", "The remaining notes are on the crystal's structure and ground state.", "In our tests on oxides, the gap in r²SCAN with a U missed measured ones by 0.5 eV on average, and was about as often too wide as too narrow.", "r²SCAN+U can choose the wrong magnetic order, or give one to a crystal that really has none."], "caution": "The crystal's structure or ground state is in some doubt; see the notes after the results.", "structure": {"cell": {"a": 13.011, "c": 9.526}, "sites": [["Ba", "3a", 0, 0, 0], ["Ba", "18f", 0.0382, 0.4705, 0.2987], ["Mn", "3b", 0, 0, 0.5], ["B", "18f", 0.0584, 0.1866, 0.2556], ["O", "18f", 0.0106, 0.254, 0.2118], ["O", "18f", 0.0303, 0.1395, 0.3934], ["O", "18f", 0.034, 0.8637, 0.1759]], "relaxed_in": "r²SCAN+U (U = 1.7 eV on Mn)", "starting_structure": "a guess, made by putting other elements into another crystal's structure, and relaxing or resizing it with learned potentials"}, "values": {"infrared_active_lines": 32, "strongest_line_cm-1": 1111, "its_intensity_km_per_mol": 7663, "total_intensity_km_per_mol": 27077, "highest_polar_longitudinal_frequency_cm-1": 1336, "lines": [{"frequency_cm-1": 62, "symmetry": "Au (∥ c)", "relative_intensity": 1, "raman_active": false, "kinetic_energy": "Ba 89%"}, {"frequency_cm-1": 64, "symmetry": "Eu (⊥ c)", "relative_intensity": 0, "raman_active": false, "kinetic_energy": "Ba 89%"}, {"frequency_cm-1": 64, "symmetry": "Ag", "relative_intensity": null, "raman_active": true, "kinetic_energy": "Ba 86%"}, {"frequency_cm-1": 71, "symmetry": "Eg", "relative_intensity": null, "raman_active": true, "kinetic_energy": "Ba 97%"}, {"frequency_cm-1": 75, "symmetry": "Eu (⊥ c)", "relative_intensity": 0, "raman_active": false, "kinetic_energy": "Ba 94%"}, {"frequency_cm-1": 87, "symmetry": "Ag", "relative_intensity": null, "raman_active": true, "kinetic_energy": "Ba 83%, O 15%"}, {"frequency_cm-1": 89, "symmetry": "Au (∥ c)", "relative_intensity": 0, "raman_active": false, "kinetic_energy": "Ba 81%"}, {"frequency_cm-1": 92, "symmetry": "Ag", "relative_intensity": null, "raman_active": true, "kinetic_energy": "Ba 96%"}, {"frequency_cm-1": 100, "symmetry": "Eg", "relative_intensity": null, "raman_active": true, "kinetic_energy": "Ba 94%"}, {"frequency_cm-1": 120, "symmetry": "Eu (⊥ c)", "relative_intensity": 4, "raman_active": false, "kinetic_energy": "Ba 78%, O 15%"}, {"frequency_cm-1": 120, "symmetry": "Au (∥ c)", "relative_intensity": 1, "raman_active": false, "kinetic_energy": "Ba 89%"}, {"frequency_cm-1": 130, "symmetry": "Eg", "relative_intensity": null, "raman_active": true, "kinetic_energy": "Ba 87%"}, {"frequency_cm-1": 142, "symmetry": "Au (∥ c)", "relative_intensity": 9, "raman_active": false, "kinetic_energy": "O 51%, Ba 33%"}, {"frequency_cm-1": 156, "symmetry": "Eu (⊥ c)", "relative_intensity": 9, "raman_active": false, "kinetic_energy": "O 58%, Ba 23%"}, {"frequency_cm-1": 158, "symmetry": "Eg", "relative_intensity": null, "raman_active": true, "kinetic_energy": "O 79%", "motion": "shifts BO₃ groups"}, {"frequency_cm-1": 158, "symmetry": "Ag", "relative_intensity": null, "raman_active": true, "kinetic_energy": "O 75%", "motion": "shifts BO₃ groups"}, {"frequency_cm-1": 169, "symmetry": "Eu (⊥ c)", "relative_intensity": 12, "raman_active": false, "kinetic_energy": "O 69%, Ba 22%"}, {"frequency_cm-1": 174, "symmetry": "Au (∥ c)", "relative_intensity": 0, "raman_active": false, "kinetic_energy": "O 84%"}, {"frequency_cm-1": 179, "symmetry": "Ag", "relative_intensity": null, "raman_active": true, "kinetic_energy": "O 88%"}, {"frequency_cm-1": 198, "symmetry": "Eu (⊥ c)", "relative_intensity": 3, "raman_active": false, "kinetic_energy": "O 77%", "motion": "shifts BO₃ groups"}, {"frequency_cm-1": 199, "symmetry": "Eg", "relative_intensity": null, "raman_active": true, "kinetic_energy": "O 89%", "motion": "turns BO₃ groups"}, {"frequency_cm-1": 205, "symmetry": "Au (∥ c)", "relative_intensity": 0, "raman_active": false, "kinetic_energy": "O 69%"}, {"frequency_cm-1": 219, "symmetry": "Ag", "relative_intensity": null, "raman_active": true, "kinetic_energy": "O 86%", "motion": "turns BO₃ groups"}, {"frequency_cm-1": 229, "symmetry": "Eg", "relative_intensity": null, "raman_active": true, "kinetic_energy": "O 94%", "motion": "turns BO₃ groups"}, {"frequency_cm-1": 251, "symmetry": "Eu (⊥ c)", "relative_intensity": 9, "raman_active": false, "kinetic_energy": "O 88%", "motion": "turns BO₃ groups"}, {"frequency_cm-1": 260, "symmetry": "Eg", "relative_intensity": null, "raman_active": true, "kinetic_energy": "O 82%, B 15%", "motion": "shifts BO₃ groups"}, {"frequency_cm-1": 264, "symmetry": "Eu (⊥ c)", "relative_intensity": 6, "raman_active": false, "kinetic_energy": "O 91%", "motion": "turns BO₃ groups"}, {"frequency_cm-1": 266, "symmetry": "Au (∥ c)", "relative_intensity": 0, "raman_active": false, "kinetic_energy": "O 81%", "motion": "turns BO₃ groups"}, {"frequency_cm-1": 274, "symmetry": "Ag", "relative_intensity": null, "raman_active": true, "kinetic_energy": "O 83%", "motion": "shifts BO₃ groups"}, {"frequency_cm-1": 279, "symmetry": "Eg", "relative_intensity": null, "raman_active": true, "kinetic_energy": "O 88%"}, {"frequency_cm-1": 281, "symmetry": "Au (∥ c)", "relative_intensity": 0, "raman_active": false, "kinetic_energy": "O 88%"}, {"frequency_cm-1": 304, "symmetry": "Eu (⊥ c)", "relative_intensity": 3, "raman_active": false, "kinetic_energy": "O 81%", "motion": "shifts BO₃ groups"}, {"frequency_cm-1": 307, "symmetry": "Au (∥ c)", "relative_intensity": 10, "raman_active": false, "kinetic_energy": "O 89%", "motion": "turns BO₃ groups"}, {"frequency_cm-1": 307, "symmetry": "Eg", "relative_intensity": null, "raman_active": true, "kinetic_energy": "O 94%", "motion": "turns BO₃ groups"}, {"frequency_cm-1": 310, "symmetry": "Ag", "relative_intensity": null, "raman_active": true, "kinetic_energy": "O 88%"}, {"frequency_cm-1": 336, "symmetry": "Ag", "relative_intensity": null, "raman_active": true, "kinetic_energy": "O 91%", "motion": "turns BO₃ groups"}, {"frequency_cm-1": 350, "symmetry": "Au (∥ c)", "relative_intensity": 13, "raman_active": false, "kinetic_energy": "Mn 61%, O 37%"}, {"frequency_cm-1": 386, "symmetry": "Eu (⊥ c)", "relative_intensity": 14, "raman_active": false, "kinetic_energy": "Mn 60%, O 36%"}, {"frequency_cm-1": 552, "symmetry": "Eg", "relative_intensity": null, "raman_active": true, "kinetic_energy": "O 92%", "motion": "bends BO₃ groups"}, {"frequency_cm-1": 553, "symmetry": "Ag", "relative_intensity": null, "raman_active": true, "kinetic_energy": "O 92%", "motion": "bends BO₃ groups"}, {"frequency_cm-1": 561, "symmetry": "Eu (⊥ c)", "relative_intensity": 3, "raman_active": false, "kinetic_energy": "O 92%", "motion": "bends BO₃ groups"}, {"frequency_cm-1": 563, "symmetry": "Au (∥ c)", "relative_intensity": 0, "raman_active": false, "kinetic_energy": "O 92%", "motion": "bends BO₃ groups"}, {"frequency_cm-1": 603, "symmetry": "Eg", "relative_intensity": null, "raman_active": true, "kinetic_energy": "O 89%", "motion": "bends BO₃ groups"}, {"frequency_cm-1": 607, "symmetry": "Au (∥ c)", "relative_intensity": 0, "raman_active": false, "kinetic_energy": "O 86%", "motion": "bends BO₃ groups"}, {"frequency_cm-1": 607, "symmetry": "Ag", "relative_intensity": null, "raman_active": true, "kinetic_energy": "O 87%", "motion": "bends BO₃ groups"}, {"frequency_cm-1": 620, "symmetry": "Eu (⊥ c)", "relative_intensity": 0, "raman_active": false, "kinetic_energy": "O 87%", "motion": "bends BO₃ groups"}, {"frequency_cm-1": 731, "symmetry": "Eu (⊥ c)", "relative_intensity": 10, "raman_active": false, "kinetic_energy": "B 80%, O 19%", "motion": "bends BO₃ groups"}, {"frequency_cm-1": 738, "symmetry": "Au (∥ c)", "relative_intensity": 2, "raman_active": false, "kinetic_energy": "B 79%, O 21%", "motion": "bends BO₃ groups"}, {"frequency_cm-1": 743, "symmetry": "Eg", "relative_intensity": null, "raman_active": true, "kinetic_energy": "B 79%, O 21%", "motion": "bends BO₃ groups"}, {"frequency_cm-1": 751, "symmetry": "Ag", "relative_intensity": null, "raman_active": true, "kinetic_energy": "B 76%, O 24%", "motion": "bends BO₃ groups"}, {"frequency_cm-1": 900, "symmetry": "Au (∥ c)", "relative_intensity": 9, "raman_active": false, "kinetic_energy": "O 95%", "motion": "stretches B–O"}, {"frequency_cm-1": 904, "symmetry": "Eg", "relative_intensity": null, "raman_active": true, "kinetic_energy": "O 98%", "motion": "stretches B–O symmetrically"}, {"frequency_cm-1": 911, "symmetry": "Eu (⊥ c)", "relative_intensity": 2, "raman_active": false, "kinetic_energy": "O 97%", "motion": "stretches B–O symmetrically"}, {"frequency_cm-1": 918, "symmetry": "Ag", "relative_intensity": null, "raman_active": true, "kinetic_energy": "O 100%", "motion": "stretches B–O symmetrically"}, {"frequency_cm-1": 1111, "symmetry": "Au (∥ c)", "relative_intensity": 100, "raman_active": false, "kinetic_energy": "B 72%, O 27%", "motion": "stretches B–O antisymmetrically"}, {"frequency_cm-1": 1127, "symmetry": "Eg", "relative_intensity": null, "raman_active": true, "kinetic_energy": "B 71%, O 29%", "motion": "stretches B–O antisymmetrically"}, {"frequency_cm-1": 1137, "symmetry": "Eu (⊥ c)", "relative_intensity": 54, "raman_active": false, "kinetic_energy": "B 71%, O 29%", "motion": "stretches B–O antisymmetrically"}, {"frequency_cm-1": 1211, "symmetry": "Ag", "relative_intensity": null, "raman_active": true, "kinetic_energy": "B 70%, O 30%", "motion": "stretches B–O antisymmetrically"}, {"frequency_cm-1": 1294, "symmetry": "Eu (⊥ c)", "relative_intensity": 69, "raman_active": false, "kinetic_energy": "B 74%, O 26%", "motion": "stretches B–O antisymmetrically"}, {"frequency_cm-1": 1304, "symmetry": "Eg", "relative_intensity": null, "raman_active": true, "kinetic_energy": "B 74%, O 26%", "motion": "stretches B–O antisymmetrically"}, {"frequency_cm-1": 1308, "symmetry": "Ag", "relative_intensity": null, "raman_active": true, "kinetic_energy": "B 74%, O 26%", "motion": "stretches B–O antisymmetrically"}, {"frequency_cm-1": 1311, "symmetry": "Au (∥ c)", "relative_intensity": 6, "raman_active": false, "kinetic_energy": "B 74%, O 26%", "motion": "stretches B–O antisymmetrically"}]}, "ground_state": {"method": "r²SCAN+U", "program": "dft", "energy_above_hull_meV_per_atom": 3, "magnetic_order": "ferromagnetic", "kind_of_order_is_decided_in_this_method": false}, "notes_on_the_results": {"notes": ["The Born charges, as means over directions and each element's atoms, are 2.74 for Ba, 3.69 for Mn, 2.15 for B and −1.99 for O. A line's dipole needn't follow from the mean Born charges, since their principal values run from 2.24 to 3.56 for Ba, from 0.48 to 3.51 for B and from −3.26 to −1.03 for O.", "The remaining notes are on the crystal's structure and ground state.", "The magnetic order is undecided, since the lowest states are too close to rank with confidence. The spins lie 8.2 Å or more apart and hardly couple, so they would be paramagnetic at all but the lowest temperatures."]}, "run_times": {"this_property": ["r²SCAN+U finite-difference Γ-point phonons with their ground state (32 atoms, 28 k-points, spin-polarised): 4.5 min on 16 vCPUs (AMD EPYC).", "r²SCAN+U single point with Berry-phase polarisation, 33 runs (32 atoms, 4×4×4 k-mesh, spin-polarised): 16 to 62 s each on 16 vCPUs, summing to 23 min.", "HSE06 single point (32 atoms, 3×3×3 k-mesh, spin-polarised): 52 s on 16 vCPUs (AMD EPYC).", "HSE06 DFPT permittivity and Born charges with their ground state (32 atoms, 3×3×3 k-mesh, further k-points of its own for the field's response, spin-polarised): 12 min on 32 vCPUs (Intel Xeon).", "Together these used 14 vCPU-hours."]}}